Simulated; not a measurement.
{"formula": "Cu2ZnNiTe4", "space_group": "I-42m", "property": "plasma frequency and Fermi velocity", "method": {"name": "r²SCAN+rVV10", "program": "The DFT code and BoltzTraP2 26.3.1", "known_error": "In our tests on 28 metals, its plasma frequencies missed the measured ones by 13% in the median and were mostly too high, most of all in the magnets Fe and FeSn, at 1.7 and 2.6 times the measured."}, "notes": ["BoltzTraP2 interpolated the bands from 354 irreducible k-points. The sums over the Fermi surface are at 300 K, without spin–orbit coupling. The plasma frequency is Drude's, unscreened. All electrons are taken to have one mean free path λ, which isn't calculated. Correlations that make electrons heavier are left out.", "These are the figures of the magnetic order that is given, and can change much with that order."], "caution": "The crystal's structure or ground state is in some doubt; see the notes after the results.", "structure": {"cell": {"a": 5.835, "c": 11.745}, "sites": [["Cu", "4d", 0, 0.5, 0.25], ["Zn", "2a", 0, 0, 0], ["Ni", "2b", 0, 0, 0.5], ["Te", "8i", 0.2375, 0.2375, 0.374]], "relaxed_in": "r²SCAN+rVV10", "starting_structure": "a calculated one from the Open Quantum Materials Database"}, "values": {"plasma_frequency_eV": 2.92, "rms_fermi_velocity_1e5_m_per_s": 3.53, "resistivity_times_mean_free_path_1e-16_ohm_m2": 23.0, "lowest_plasma_frequency_eV": 2.77, "highest_plasma_frequency_eV": 3.21, "resistivity_times_mean_free_path_along_best_axis_1e-16_ohm_m2": 19.9, "resistivity_times_mean_free_path_along_worst_axis_1e-16_ohm_m2": 24.9}, "ground_state": {"method": "r²SCAN+rVV10", "program": "dft", "energy_above_hull_meV_per_atom": 115, "magnetic_order": "antiferromagnetic"}, "notes_on_the_results": {"notes": ["The plasma frequency is 2.77 eV in the ab plane and 3.21 along c, with a root mean square of 2.92. On their own k-mesh, these sums have 0.66 states per eV and atom at the Fermi level.", "The resistivity times λ is 24.9 × 10⁻¹⁶ Ω m² in the ab plane and 19.9 along c, with a harmonic mean of 23.0.", "The remaining notes are on the crystal's structure and ground state.", "DFT often gives a metal weak moments that the real one lacks, so this one's may not be real.", "Against the structure on which the magnetic orders were first compared, the lowest one's relaxation strains the crystal by up to 1.6%."]}, "run_times": {"this_property": ["r²SCAN+rVV10 single point with band energies, 7 runs (16 atoms, 216 k-points, spin-polarised): from 54 s (bands at 30 k-points) to 5.3 min (bands at 320 k-points) on 16 vCPUs (Intel Xeon), summing to 24 min.", "BoltzTraP2, band interpolation and Boltzmann transport, 4 runs (16 atoms, 24 bands): from 3 s (30 irreducible k-points) to 5 s (354 irreducible k-points) on 4 vCPUs (AMD EPYC), summing to 16 s.", "Together these used 6.5 vCPU-hours."]}}